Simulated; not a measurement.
{"formula": "La4AuAsS2", "space_group": "P2/m", "property": "Mössbauer parameters", "of": {"nucleus": "197Au"}, "method": {"name": "r²SCAN+rVV10", "program": "dft", "known_error": "Those of linear gold(I) were 11 to 38% too small, and those of square-planar gold(III) up to 1.9 mm/s off, most of all where the measured one is near zero."}, "notes": ["Spin–orbit coupling is left out, which can move the gradients at and beside Au. In our tests it moved some heavy elements' by next to nothing, and Bi's in Bi₂Se₃ by over half.", "The line was fitted to shifts from −1.47 to +2.45 mm/s, so one outside that range may be further off."], "values": {"sites": {"Au": {"isomer_shift_mm_per_s": null, "quadrupole_splitting_mm_per_s": -1.41, "Vzz_1e21_V_per_m2": -13.1, "asymmetry": 0.33, "Vzz_axis": "at 58° to its shortest bond (to La)"}}}, "structure": {"cell": {"a": 7.389, "b": 4.242, "c": 7.393, "beta": 108.93}, "sites": [["La", "2m", 0.2527, 0, 0.7419], ["La", "2n", 0.2592, 0.5, 0.2628], ["Au", "1a", 0, 0, 0], ["As", "1e", 0.5, 0.5, 0], ["S", "1f", 0, 0.5, 0.5], ["S", "1g", 0.5, 0, 0.5]], "relaxed_in": "r²SCAN+rVV10", "starting_structure": "a calculated one from the Alexandria database"}, "ground_state": {"method": "r²SCAN+rVV10", "program": "dft", "energy_above_hull_meV_per_atom": 79, "magnetic_order": "none"}, "notes_on_the_results": {"notes": ["The parameters are for atoms at rest. Velocities are for the γ ray of 77.3 keV. The splitting has the sign of eQVzz, for the ground level's tabulated quadrupole moment Q of +547 mb (Stone, IAEA, INDC(NDS)-0833, 2021).", "At Au the isomer shift comes out as +9.02 mm/s.", "By Löwdin's projections in the DFT code, Au's d orbitals hold 9.59 electrons, and dxy + dx²−y² − (dxz + dyz)/2 − dz² is +0.01, with z along the axis of Vzz. These counts move charge from anions to cations, so they compare only between sites with like neighbours, and to about 0.03 electron. A positive imbalance makes Vzz more positive, but uneven p orbitals, which aren't counted, often outweigh it.", "The isomer shift is against a source in Pt, from the density at the nucleus by a straight line that is fitted to the measured shifts of 12 sites. It misses those by nearly a fifth of their range, so the shift isn't given as a value."]}, "run_times": {"this_property": ["r²SCAN+rVV10 single point with electric field gradients (8 atoms, 1,760 k-points): 80 s on 16 vCPUs (Intel Xeon).", "r²SCAN+rVV10 single point with electric field gradients on a coarser k-mesh as a check (8 atoms, 864 k-points): 78 s on 4 vCPUs (Intel Xeon).", "r²SCAN+rVV10 single point (8 atoms, 384 k-points): 17 s on 16 vCPUs (AMD EPYC).", "Together these used 31 vCPU-minutes."]}}